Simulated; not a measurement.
{"formula": "BaGd2O4", "space_group": "Fd-3m", "property": "surface energy and band edges", "of": {"face": "(1 1 0)", "termination": "half a plane of Gd, with O at 0.28 Å beneath it as cut"}, "method": {"name": "r²SCAN on a slab, with HSE06 for the band edges that are marked so", "program": "dft", "known_error": "Magnets with a gap are untested, and on ten faces of other crystals ionisation energies were on average 0.8 eV too low in r²SCAN and 0.4 eV off in HSE06, and up to 1.7 and 1.1 too low."}, "notes": ["The slab was started in the crystal's magnetic order, and no other was tried at the face.", "The band edges are the crystal's own, and leave out the face's states in the gap.", "The moments are sizes, for each element's outermost atoms, however deep those lie. Each is within a sphere whose radius is about 0.4 of its atom's shortest bond, so a change in that bond at the face changes the value by that alone.", "The cut leaves half of one plane on each side, and a face that ends in a whole plane can have very different values.", "The cut breaks 8.3 Gd–O (2.34 Å) and 5.6 Ba–O (2.53 Å) bonds per nm², for the two new faces together.", "The slab's atoms weren't shaken in DFT, so any distortion that orders the orbitals at the face may have been missed. In our tests with a U on six faces whose ions have a choice of orbitals, shaking lowered two surface energies, by 12 and 23%.", "The slab is bare and stoichiometric. A learned potential (PET-OMat, with Tb for Gd) chose its cut and starting positions, from which r²SCAN relaxed it, with its middle held. A reconstruction may have been missed.", "The remaining notes are on the crystal's structure and ground state.", "The gap in r²SCAN is typically 20 to 30% too narrow, by our tests.", "r²SCAN can choose the wrong magnetic order, or give one to a crystal that really has none."], "caution": "Some of these results are doubtful; see the notes after them.", "structure": {"origin_choice": 2, "cell": {"a": 10.088}, "sites": [["Ba", "8a", 0.125, 0.125, 0.125], ["Gd", "16d", 0.5, 0.5, 0.5], ["O", "32e", 0.2698, 0.2698, 0.2698]], "relaxed_in": "r²SCAN", "starting_structure": "a calculated one from the Open Quantum Materials Database", "slab": {"atoms": 140, "thickness_A": 17.8, "surface_cell": {"a": 10.09, "b": 14.27, "gamma": 90.0}}}, "values": {"surface_energy_J_per_m2": 1.28, "ionisation_energy_eV": 3.31, "electron_affinity_eV": -0.16, "ionisation_energy_hse06_eV": 3.98, "electron_affinity_hse06_eV": -0.52, "gap_at_face_eV": 1.61, "empty_surface_states_below_conduction_bottom_eV": 1.87, "tensile_surface_stress_averaged_over_directions_N_per_m": -0.3, "outer_atoms_move_out_from_slab_middle_A": {"Gd": -0.12}, "moment_within_spheres_of_topmost_atoms_μB": {"Gd": 6.69}, "their_moment_within_spheres_in_the_crystal_μB": {"Gd": 6.86}}, "ground_state": {"method": "r²SCAN", "program": "dft", "energy_above_hull_meV_per_atom": 28, "magnetic_order": "antiferromagnetic"}, "notes_on_the_results": {"notes": ["Relaxing moves O atoms by up to 1.1 Å, so the values are of a face that has rearranged, and may no longer end as it was cut.", "Another cut of this face, which the learned potential puts about as low or lower, wasn't calculated to the end or failed a check.", "The remaining notes are on the crystal's structure and ground state.", "The crystal lies 28 meV per atom above another structure of this formula, one from the Materials Project in space group Pnma."]}, "run_times": {"this_property": ["The learned potential PET-OMat, first guess at the structure, which DFT may not use (14 atoms): 9 s on 4 vCPUs (AMD EPYC).", "The learned potential PET-OMat, screening and relaxations of candidate slabs, 4 runs (at most 96 atoms): from 45 s (1 face) to 3.5 min (7 faces) on 16 vCPUs, summing to 9.3 min.", "r²SCAN single point, 23 runs (spin-polarised): from 18 s (28 atoms, 28 k-points) to 18 min (70 atoms, 48 k-points, cell with vacuum) on 16 vCPUs, summing to 66 min.", "r²SCAN single point, 3 runs (14 atoms, spin-polarised): from 25 s (42 k-points) to 39 s (72 k-points) on 4 vCPUs (AMD EPYC), summing to 92 s.", "r²SCAN single point, 2 runs (84 atoms, spin-polarised, cell with vacuum): 11 min (40 k-points) and 13 min (64 k-points) on 32 vCPUs (AMD EPYC).", "r²SCAN relaxation in a fixed cell, 6 runs (spin-polarised, cell with vacuum): from 1.8 min (56 atoms, 6 k-points, 8 steps) to 7.2 min (84 atoms, 6 k-points, 11 steps) on 16 vCPUs (AMD EPYC), summing to 25 min.", "r²SCAN single point with band energies, 3 runs (spin-polarised, cell with vacuum): from 3.9 min (84 atoms, 12 k-points, bands at 14 k-points) to 11 min (112 atoms, 6 k-points, bands at 17 k-points) on 16 vCPUs (AMD EPYC), summing to 25 min.", "r²SCAN single point with band energies (14 atoms, 3×3×3 k-mesh, bands at 1 k-point, spin-polarised): 14 s on 4 vCPUs (AMD EPYC).", "HSE06 single point with band energies (14 atoms, 3×3×3 k-mesh, bands at 2 k-points, spin-polarised): 29 s on 16 vCPUs (AMD EPYC).", "HSE06 single point, 3 runs (spin-polarised, cell with vacuum): from 4.5 min (84 atoms, 2 k-points) to 6.7 min (56 atoms, 6 k-points) on 16 vCPUs (AMD EPYC), summing to 17 min.", "Together these used 51 vCPU-hours.", "These runs were for 7 cuts of its faces together."]}}